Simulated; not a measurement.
{"material": "GaN with Gd on 41.7% of the cation sites, stress-free", "wanted": "its permittivity, stiffness and piezoelectric constants", "series": ["GaN with 20 X on cation sites, in a cell of 48 formula units, stress-free: the element X changes", "GaN with n Gd on cation sites, in a cell of 48 formula units, stress-free: the number n changes"], "method": "Plane-wave PAW DFT in our DFT code, at 0 K, in a neutral periodic cell of 48 formula units, Ga28Gd20N48, with a smooth cutoff centred at 570 eV (510 in HSE06). Structures were searched with the learned potential PET-MAD, and relaxed on the forces of r²SCAN+rVV10. The cations are in one fixed quasi-random arrangement. The cell's a and c are relaxed, and it keeps its hexagonal shape. The 4f shell of Gd is held in the core. Values in r²SCAN, PBEsol, LDA and HSE06 are each relaxed again in that functional, on its own lattice. Gaps are between the last filled and the first empty level on four k-points that include Γ, after a search for lower electronic states. Optical permittivities and Born charges are by perturbation theory, on k-points that our DFT code refines. The ions' harmonic response, the stiffness and the Berry phases are by finite differences on a shifted 2×2×2 k-mesh, and in HSE06 on those four points.", "definitions": "Permittivities are relative and at fixed strain, stiffnesses are at fixed field, and piezoelectric constants are the proper ones. All are those of one domain, with no part from moving walls, hopping defects or a change of phase. Axis 3 is c, from a cation to the anion that it bonds along c, and the tensors are averaged about it. d33f = e33/C33 and e31f = e31 − e33·C13/C33 are a clamped film's, kt² = e33²/(e33² + ε₀·ε33·C33), and the sound speed is the longitudinal one at open circuit. The effective polar frequency is that at which one vibration with all the Born charges' strength would give the ions' part of the permittivity. The shifts are means along axis 3, for a field or a strain along it, and linearity is tested only there. Coordinations are Hoppe's effective ones.", "known_errors": ["Mean errors of r²SCAN+rVV10 against measurements at room temperature, with marks that were set beforehand: undoped wurtzites' stiffness, 5% on 15 values (mark 10%); undoped wurtzites' piezoelectric constants, 17% on 6 values (mark 20%); undoped wurtzites' static permittivity, 8% on 5 values (mark 15%); d33 in wurtzite alloys other than AlScN, 57% on 4 values (mark 30%), which misses; their gain in d33, 37% on 6 changes with doping (mark 50%); wurtzites' optical permittivity, 12% on 11 values (mark 10%) and 37% on 5 changes with doping (mark 50%), which misses.", "For GaN alone, the sizes were off by these amounts: static permittivity +0 to +1% (2 values); stiffness −2 to +5% (5 values); optical permittivity +1% (1 value).", "Most alloys' measured values are films' or resonators', and laboratories differ by up to about half, so that error may not all be the method's. Strained films, GaN's piezoelectric constants and hosts other than AlN, GaN and ZnO weren't checked against measurements.", "Against denser k-meshes, in three alloys, the semilocal permittivities, stiffnesses and e33 moved by 0.2% at most, and the shears' e by under 2%.", "In 8 polar cells VASP, along our DFT code's patterns of shifts, differed on average by 12.6% in the ions' part of ε33, 1.2% in e33 and 0.3% in C33.", "In 12 nitride alloys, the standard deviation between two or three quasi-random arrangements was 0 to 8% in e33, 1 to 12% in d33f and 0 to 5% in ε33."], "phases": {"wurtzite": {"static_permittivity_33": {"r²SCAN+rVV10": 15.12, "r²SCAN": 15.23, "PBEsol": 15.88, "LDA": 15.48, "HSE06": 14.69}, "static_permittivity_11": {"r²SCAN+rVV10": 12.65, "r²SCAN": 12.82, "PBEsol": 13.15, "LDA": 12.82, "HSE06": 12.29}, "optical_permittivity_33": {"r²SCAN+rVV10": 6.4, "r²SCAN": 6.37, "PBEsol": 7.04, "LDA": 6.94, "HSE06": 5.91}, "optical_permittivity_11": {"r²SCAN+rVV10": 6.42, "r²SCAN": 6.38, "PBEsol": 7.01, "LDA": 6.94, "HSE06": 5.89}, "e33_C_per_m2": {"r²SCAN+rVV10": 1.67, "r²SCAN": 1.6, "PBEsol": 1.68, "LDA": 1.74, "HSE06": 1.64}, "e31_C_per_m2": {"r²SCAN+rVV10": -0.63, "r²SCAN": -0.58, "PBEsol": -0.59, "LDA": -0.64, "HSE06": -0.57}, "e15_C_per_m2": {"r²SCAN+rVV10": -0.39, "r²SCAN": -0.34, "PBEsol": -0.35, "LDA": -0.39, "HSE06": -0.33}, "d33_pm_per_V": {"r²SCAN+rVV10": 18.7, "r²SCAN": 17.4, "PBEsol": 19.7, "LDA": 20.0, "HSE06": 17.5}, "d31_pm_per_V": {"r²SCAN+rVV10": -8.8, "r²SCAN": -8.1, "PBEsol": -9.0, "LDA": -9.3, "HSE06": -8.0}, "d15_pm_per_V": {"r²SCAN+rVV10": -7.8, "r²SCAN": -6.8, "PBEsol": -7.2, "LDA": -7.8, "HSE06": -6.0}, "d33f_pm_per_V": {"r²SCAN+rVV10": 8.44, "r²SCAN": 8.16, "PBEsol": 8.97, "LDA": 8.76, "HSE06": 8.37}, "e31f_C_per_m2": {"r²SCAN+rVV10": -1.6, "r²SCAN": -1.49, "PBEsol": -1.58, "LDA": -1.68, "HSE06": -1.5}, "thickness_coupling_kt2_percent": {"r²SCAN+rVV10": 9.5, "r²SCAN": 8.8, "PBEsol": 9.7, "LDA": 10.0, "HSE06": 9.6}, "C33_GPa": {"r²SCAN+rVV10": 198, "r²SCAN": 196, "PBEsol": 187, "LDA": 199, "HSE06": 196}, "C11_GPa": {"r²SCAN+rVV10": 201, "r²SCAN": 199, "PBEsol": 196, "LDA": 207, "HSE06": 204}, "C12_GPa": {"r²SCAN+rVV10": 114, "r²SCAN": 110, "PBEsol": 110, "LDA": 119, "HSE06": 109}, "C13_GPa": {"r²SCAN+rVV10": 115, "r²SCAN": 111, "PBEsol": 111, "LDA": 120, "HSE06": 111}, "C44_GPa": {"r²SCAN+rVV10": 50, "r²SCAN": 51, "PBEsol": 49, "LDA": 50, "HSE06": 54}, "sound_speed_along_c_km_per_s": {"r²SCAN+rVV10": 5.55, "r²SCAN": 5.53, "PBEsol": 5.39, "LDA": 5.49, "HSE06": 5.55}, "gap_eV": {"r²SCAN+rVV10": 1.95, "r²SCAN": 1.96, "PBEsol": 1.55, "LDA": 1.67, "HSE06": 2.68}, "lattice_constants_A": {"r²SCAN+rVV10": [3.466, 5.4], "r²SCAN": [3.475, 5.418], "PBEsol": [3.464, 5.392], "LDA": [3.432, 5.342], "HSE06": [3.478, 5.411]}, "what_explains_them_in_r²SCAN+rVV10": {"c_over_a": 1.558, "mean_u": 0.3893, "least_and_most_buckling_of_a_column_A": [0.33, 0.81], "volume_per_cation_site_A3": 28.08, "density_g_per_cm3": 7.107, "by_element": {"Ga": {"coordination": 3.9, "bond_A": 1.982, "bader_charge_e": 1.6, "born_charge_11_33_e": [2.76, 2.82], "shift_against_N_pm_per_MV_per_cm": 0.33, "shift_against_N_pm_per_percent_of_strain": 0.74}, "Gd": {"coordination": 4.0, "bond_A": 2.266, "bader_charge_e": 1.87, "born_charge_11_33_e": [3.18, 3.41], "shift_against_N_pm_per_MV_per_cm": 0.56, "shift_against_N_pm_per_percent_of_strain": 2.3}, "N": {"coordination": 3.5, "bond_A": 2.05, "bader_charge_e": -1.71, "born_charge_11_33_e": [-2.94, -3.07]}}, "largest_shear_stress_that_the_held_shape_leaves_GPa": 1.0, "effective_polar_frequency_11_33_per_cm": [447, 394], "ions'_part_of_the_permittivity_33": {"linear": 8.72, "between fields of ±1 MV/cm": 8.73}, "with_the_ions_clamped": {"e33_C_per_m2": -0.85, "C33_GPa": 311}, "ions'_part_of_e33_C_per_m2": {"linear": 2.52, "between strains of ±0.5%": 2.52}}}}, "changes": {"from": "GaN, stress-free", "the wurtzite phase's static permittivity along c": {"r²SCAN+rVV10": 4.58, "r²SCAN": 4.6, "PBEsol": 4.69, "LDA": 4.78, "HSE06": 4.41, "methods_agree_on_the_sign": "yes"}, "the wurtzite phase's e33, in C/m²": {"r²SCAN+rVV10": 0.88, "r²SCAN": 0.87, "PBEsol": 0.93, "LDA": 0.93, "HSE06": 0.87, "methods_agree_on_the_sign": "yes"}, "the wurtzite phase's d33 with its plane clamped, in pm/V": {"r²SCAN+rVV10": 6.48, "r²SCAN": 6.34, "PBEsol": 7.01, "LDA": 6.78, "HSE06": 6.45, "methods_agree_on_the_sign": "yes"}, "the wurtzite phase's thickness coupling kt², in %": {"r²SCAN+rVV10": 7.9, "r²SCAN": 7.4, "PBEsol": 8.2, "LDA": 8.3, "HSE06": 8.0, "methods_agree_on_the_sign": "yes"}, "the wurtzite phase's C33, in GPa": {"r²SCAN+rVV10": -206, "r²SCAN": -203, "PBEsol": -195, "LDA": -210, "HSE06": -205, "methods_agree_on_the_sign": "yes"}}, "r²SCAN+rVV10_structure_of_the_wurtzite_phase": {"cell_A": [[10.397, 0.0, 0.0], [0.0, 12.005, 0.0], [0.0, 0.0, 10.8]], "fractional_positions": {"Ga": "0.0001 0.0076 0.9839; 0.1675 0.2373 0.9910; 0.9891 0.0115 0.5064; 0.1416 0.2565 0.5100; 0.9919 0.1698 0.7517; 0.1551 0.4094 0.7519; 0.9919 0.6681 0.2672; 0.1526 0.9216 0.2575; 0.9860 0.4934 0.5192; 0.9903 0.6703 0.7439; 0.1565 0.9199 0.7474; 0.3356 0.1759 0.2608; 0.5053 0.4071 0.2665; 0.5185 0.2496 0.5068; 0.5010 0.7517 0.9978; 0.5237 0.9241 0.2536; 0.5069 0.9089 0.7504; 0.8353 0.2501 0.9880; 0.6836 0.0020 0.5094; 0.8356 0.2517 0.5193; 0.6791 0.1630 0.7441; 0.8305 0.4153 0.7499; 0.6587 0.4936 0.9963; 0.8438 0.9073 0.2575; 0.6863 0.4989 0.5105; 0.8324 0.7417 0.5084; 0.6753 0.6664 0.7564; 0.8439 0.9193 0.7386", "Gd": "0.0071 0.1491 0.2445; 0.1559 0.4061 0.2467; 0.9899 0.4924 0.9769; 0.1395 0.7678 0.0158; 0.1446 0.7639 0.4895; 0.3342 0.9960 0.0119; 0.5059 0.2523 0.0004; 0.3386 0.0110 0.4704; 0.3246 0.1570 0.7307; 0.5116 0.4175 0.7317; 0.3330 0.4956 0.0060; 0.3384 0.6775 0.2469; 0.3270 0.4881 0.4908; 0.5214 0.7594 0.5061; 0.3243 0.6783 0.7554; 0.6811 0.9974 0.9838; 0.6751 0.1610 0.2619; 0.8309 0.4190 0.2561; 0.8273 0.7550 0.9899; 0.6706 0.6637 0.2405", "N": "0.9999 0.9742 0.1670; 0.1850 0.2297 0.1737; 0.9868 0.1706 0.4565; 0.1299 0.4092 0.4522; 0.9995 0.0088 0.6871; 0.1385 0.2563 0.6891; 0.9988 0.1687 0.9383; 0.1665 0.3908 0.9361; 0.9975 0.5252 0.1846; 0.1481 0.7605 0.2364; 0.9759 0.6480 0.4502; 0.1377 0.9483 0.4298; 0.9947 0.4998 0.7063; 0.1382 0.7628 0.7017; 0.9943 0.6672 0.9203; 0.1537 0.9367 0.9255; 0.3417 0.0047 0.2318; 0.4916 0.2509 0.2134; 0.3286 0.2029 0.4516; 0.5329 0.4085 0.4556; 0.3354 0.9668 0.6868; 0.5200 0.2327 0.6876; 0.3264 0.1672 0.9355; 0.5077 0.4240 0.9342; 0.3469 0.4878 0.2308; 0.5096 0.7776 0.1819; 0.3351 0.6752 0.4604; 0.5362 0.9352 0.4312; 0.3098 0.4933 0.7053; 0.5238 0.7496 0.7094; 0.3307 0.6831 0.9768; 0.5045 0.9008 0.9286; 0.6889 0.9844 0.1943; 0.8430 0.2506 0.1693; 0.6811 0.1650 0.4692; 0.8344 0.4084 0.4682; 0.6753 0.9965 0.6951; 0.8343 0.2516 0.6999; 0.6853 0.1730 0.9260; 0.8055 0.4056 0.9315; 0.6452 0.4836 0.1783; 0.8531 0.7552 0.1999; 0.6874 0.6517 0.4471; 0.8402 0.9139 0.4475; 0.6940 0.5149 0.6902; 0.8315 0.7538 0.6939; 0.6488 0.6528 0.9439; 0.8606 0.9250 0.9147"}}, "run_times": ["one phase's search with PET-MAD, and its r²SCAN+rVV10 relaxations in our DFT code (96 atoms): 243 s on 4 vCPUs (AMD EPYC).", "one phase's search with PET-MAD, and its r²SCAN+rVV10 relaxations in our DFT code (96 atoms): 182 s on 8 vCPUs (AMD EPYC).", "r²SCAN+rVV10 relaxations and responses to fields and strains, for 1 phase, in our DFT code (96 atoms): 157 s on one H100.", "the phases relaxed again in r²SCAN, in our DFT code, with steps from PET-MAD (96 atoms): 92 s on 4 vCPUs (AMD EPYC).", "r²SCAN relaxations and responses to fields and strains, for 1 phase, in our DFT code (96 atoms): 100 s on one H200.", "the phases relaxed again in PBEsol, in our DFT code, with steps from PET-MAD (96 atoms): 62 s on 4 vCPUs (AMD EPYC).", "PBEsol relaxations and responses to fields and strains, for 1 phase, in our DFT code (96 atoms): 84 s on one H200.", "the phases relaxed again in LDA, in our DFT code, with steps from PET-MAD (96 atoms): 63 s on 4 vCPUs (AMD EPYC).", "LDA relaxations and responses to fields and strains, for 1 phase, in our DFT code (96 atoms): 75 s on one H200.", "HSE06 relaxations and responses to fields and strains, for 1 phase, in our DFT code (96 atoms): 301 s on one H200."]}